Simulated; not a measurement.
{"formula": "Hf3Ti", "space_group": "Pmm2", "property": "Bader charges", "method": {"name": "r²SCAN, with Bader's analysis of the density", "program": "our DFT code", "known_error": "In our tests on over 100 crystals, our DFT code's and VASP's mean charges of an element differed by 0.01 e in the median, and by about 0.3 e at most, in perchlorates, where our DFT code's match a calculation with all the electrons."}, "notes": ["Sites are numbered by element in the order of the structure's list, and are given only where an element's atoms differ by 0.05 e or more.", "A Bader charge is not an oxidation state: in a salt it's usually smaller, and in an alloy it also counts how the atoms share the space.", "Our own script averages the atoms' charges, and gives any maximum of the density on a bond between two like atoms of a non-metal or metalloid to those atoms.", "Electrons between the atoms, as in an electride, count as an atom's unless the density has a maximum there.", "The values leave out spin–orbit coupling."], "values": {"mean_charges_e": {"Hf": -0.18, "Ti": 0.54}, "charges_of_unlike_sites_e": {"Hf1": 0.0, "Hf2": -0.27, "Hf3": -0.28}, "mean_basin_volumes_Å3": {"Hf": 23.0, "Ti": 15.6}}, "structure": {"cell": {"a": 3.15, "b": 4.944, "c": 5.433}, "sites": [["Hf", "1a", 0, 0, 0], ["Hf", "1b", 0, 0.5, 0.3417], ["Hf", "1c", 0.5, 0, 0.5102], ["Ti", "1d", 0.5, 0.5, 0.8376]], "relaxed_in": "r²SCAN", "starting_structure": "a calculated one from the Alexandria database"}, "ground_state": {"method": "r²SCAN", "program": "our DFT code", "energy_above_hull_meV_per_atom": 43, "magnetic_order": "none"}, "notes_on_the_results": {"notes": ["The remaining notes are on the crystal's structure and ground state.", "Another structure of this formula, one from OQMD in space group P6_3/mmc, lies 11 meV per atom below the crystal."]}, "run_times": {"this_property": ["Our DFT code, r²SCAN single point with Bader charges (4 atoms, 2,430 k-points): 77 s on 4 vCPUs (Intel Xeon)."]}}